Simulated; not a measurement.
{"formula": "Mg2Si2As3P", "space_group": "C2", "property": "lattice thermal conductivity", "of": {"temperature_K": 300}, "method": {"name": "the phonons' Boltzmann equation with three-phonon, four-phonon and isotope scattering, and wave-like tunnelling between branches, on forces from r²SCAN", "program": "The DFT code, phono3py 4.13 and FourPhonon 1.3, with our own scripts for the force constants", "known_error": "In our test of r²SCAN near 300 K on 44 crystals that are bonded in three dimensions, it lay typically 13% above single crystals' measured values and 50% above polycrystals', and one in ten was off by a factor of 2."}, "notes": ["As and P are ordered here on sites with like surroundings, over which a real sample may mix them at random. The conductivity is the ordered model's. Scattering by disorder is left out, so the disordered alloy's may be several times lower, above all where it mixes unlike masses.", "The conductivity is a mean over directions, for the perfect lattice as it is at 0 K, whether or not that survives to this temperature.", "The force constants were fitted to the forces in 178 randomly displaced supercells, with Born charges found by perturbation theory with r²SCAN.", "The strongest bonds set the cubic forces' share, which says little of a loosely held atom.", "The carriers' medians are weighted by the heat that each mode carries, and that of the free path needn't be the product of the other two. These medians follow whichever modes still carry the heat, so more scattering can raise them.", "Branches are counted from the lowest at each wavevector.", "The phonons' mesh has 1,210 wavevectors, and a listed mode's share of the heat is that of all its equivalent wavevectors together. The modes nearest Γ also stand for the longer waves that the mesh misses, so their shares, and those of the lowest frequencies, depend on the mesh.", "The grains' walls are taken to scatter every phonon. The values by axis within one grain have the bulk crystal's tunnelling.", "An element's sites are numbered in the order in which the structure lists them.", "Wavevectors q are in the reciprocal axes of the conventional cell.", "The remaining notes are on the crystal's structure and ground state.", "The gap in r²SCAN is typically 20 to 30% too narrow, by our tests."], "structure": {"cell": {"a": 12.021, "b": 5.885, "c": 5.848, "beta": 118.53}, "sites": [["Mg", "4c", 0.1212, 0, 0.8647], ["Si", "4c", 0.123, 0.4879, 0.3784], ["As", "2a", 0, 0.7034, 0], ["As", "4c", 0.2501, 0.7409, 0.7149], ["P", "2b", 0, 0.2853, 0.5]], "relaxed_in": "r²SCAN", "starting_structure": "a calculated one from the Open Quantum Materials Database"}, "values": {"conductivity_W_per_m_K": 18, "conductivity_by_axis_W_per_m_K": {"a": 18, "b": 17, "c": 18}, "isotopically_pure_conductivity_W_per_m_K": 18, "conductivity_in_100_nm_grains_W_per_m_K": 6.9, "conductivity_by_axis_within_one_100_nm_grain_W_per_m_K": {"a": 6.5, "b": 7.0, "c": 6.7}, "frequency_below_which_heat_is_carried_in_100_nm_grains_cm-1": {"50%": 75, "90%": 148}, "percent_of_heat_by_the_lowest_three_branches_in_100_nm_grains": 60, "lattice_thermal_diffusivity_mm2_per_s": 11, "isochoric_heat_capacity_MJ_per_m3_K": 1.59, "heat_carriers": {"median_free_path_nm": 220, "median_speed_km_per_s": 3.1, "median_lifetime_ps": 62, "percent_of_heat_capacity_that_carries_half_the_heat": 0.68}, "frequency_below_which_heat_is_carried_cm-1": {"50%": 48, "90%": 118}, "percent_of_heat_by_frequency_cm-1": {"0 to 20": 8, "20 to 40": 31, "40 to 60": 24, "60 to 80": 16, "80 to 100": 7, "100 to 120": 5, "120 to 140": 4, "over 140": 5}, "percent_of_heat_by_branch": {"1": 28, "2": 31, "3": 23, "4": 3, "5": 4, "6": 2, "7 to 24": 9}, "modes_that_carry_the_most_heat": [{"branch": 1, "at": "q = (0, 0, 1/11)", "equivalent_wavevectors": 2, "frequency_cm-1": 17, "speed_km_per_s": 3.7, "lifetime_ps": 550, "percent_of_heat": 2.9}, {"branch": 3, "at": "q = (1/5, 0, −1/11)", "equivalent_wavevectors": 2, "frequency_cm-1": 39, "speed_km_per_s": 6.0, "lifetime_ps": 170, "percent_of_heat": 2.4}, {"branch": 2, "at": "q = (1/5, 0, 0)", "equivalent_wavevectors": 2, "frequency_cm-1": 24, "speed_km_per_s": 3.7, "lifetime_ps": 420, "percent_of_heat": 2.3}, {"branch": 3, "at": "q = (0, 0, 1/11)", "equivalent_wavevectors": 2, "frequency_cm-1": 36, "speed_km_per_s": 5.9, "lifetime_ps": 150, "percent_of_heat": 2.0}, {"branch": 3, "at": "q = (0, 1/11, 0)", "equivalent_wavevectors": 2, "frequency_cm-1": 30, "speed_km_per_s": 5.8, "lifetime_ps": 170, "percent_of_heat": 2.0}, {"branch": 2, "at": "q = (0, 1/11, 1/11)", "equivalent_wavevectors": 4, "frequency_cm-1": 25, "speed_km_per_s": 3.7, "lifetime_ps": 210, "percent_of_heat": 1.9}, {"branch": 1, "at": "q = (1/5, 0, 0)", "equivalent_wavevectors": 2, "frequency_cm-1": 24, "speed_km_per_s": 3.7, "lifetime_ps": 330, "percent_of_heat": 1.9}, {"branch": 2, "at": "q = (0, 1/11, 0)", "equivalent_wavevectors": 2, "frequency_cm-1": 20, "speed_km_per_s": 3.7, "lifetime_ps": 380, "percent_of_heat": 1.8}], "heat_capacity_weighted_anharmonic_linewidth_percent_of_frequency": 0.63, "cubic_forces_at_classical_thermal_displacements_percent_of_harmonic": 17, "four_phonon_percent_of_heat_carrying_phonons_scattering": 7, "tunnelling_percent_of_conductivity": 0}, "ground_state": {"method": "r²SCAN", "program": "dft", "energy_above_hull_meV_per_atom": 2, "magnetic_order": "none"}, "notes_on_the_results": {"notes": ["The conductivity would be 8% higher without four-phonon scattering, and unchanged in the relaxation-time approximation.", "Our own correction for the longest sound waves, which phono3py's mesh samples poorly, gives 15% of the conductivity.", "By the fitted force constants, the lowest optical mode at Γ is 93 cm⁻¹, with 72% of its kinetic energy on As (53% on As2 and 19% on As1) and 19% on Mg; and the lowest mode of the waves that double the cell, at q = (1, 0, 1/2), is 63 cm⁻¹, with 77% of its kinetic energy on As (41% on As1 and 36% on As2), 12% on Si and 11% on Mg.", "A separate calculation of its harmonic spectrum, by frozen waves, found no imaginary mode at its own wavevectors."]}, "run_times": {"this_property": ["Drawing of randomly displaced supercells: 2 s on 4 vCPUs (AMD EPYC).", "r²SCAN single point, 52 runs: from 6 s (40 atoms, 2×2×2 k-mesh) to 45 s (40 atoms, 12 k-points) on 16 vCPUs, summing to 11 min.", "r²SCAN single point, 130 runs: from 9 s (24 atoms, 9 k-points) to 34 s (32 atoms, 12 k-points) on 4 vCPUs (AMD EPYC), summing to 40 min.", "r²SCAN DFPT permittivity and Born charges with their ground state (8 atoms, 75 k-points, further k-points of its own for the field's response): 29 s on 16 vCPUs (AMD EPYC).", "phono3py and FourPhonon, phonon Boltzmann transport with three-phonon scattering and randomly sampled four-phonon processes, after a fit of force constants to given forces (8 atoms, 1,210 three-phonon q-points): 4.9 min on 16 vCPUs (AMD EPYC).", "Together these used 6.9 vCPU-hours."]}}